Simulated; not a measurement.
{"material": "amorphous SiO₂/largely crystalline HfO₂ with an oxide layer of Ag, at 10.9×10¹⁴ cations/cm²", "family": "thinner and thicker dipole layers between amorphous silica and largely crystalline hafnia", "design": {"dopant": "Ag", "codopant": null, "share": 50, "cations": 12}, "added_cations_1e14_per_cm2": {"Ag": 10.88}, "method": "Learned potentials made this structure. NEP89 quenched the two films, and PET-MAD relaxed them, and then, with every mass set to 25 u, melted the middle of the stack at 5000 K, held it at 3200 K for 4.5 ps, cooled it to 1400 K in 9 ps and then to 100 K, and relaxed it. r²SCAN at 500 eV (PAW, Γ point, dipole correction) then relaxed it for up to 12 steps, towards 0.12 eV/Å. Atoms tagged 0 stayed where the potentials put them, and those tagged 2 moved as one body. The undoped stacks' and crystalline oxides' values were calculated beforehand in the DFT code, with the same PAW files. A threshold shift is the vacuum step of a blank, which is the same stack with a layer of HfO₂, less this stack's. The blank's layer has as many cations as this one. What HSE06 adds to the blank is taken from a blank with eight. No cell was tested for whether bonds still join the silica to the hafnia.", "check_against_measurements": "At this dose the method failed its check. With La, Al and Y, mean shifts from the blank were 0.37 V off, where predicting no shift gives 0.29, though the three came out in the measured order. From the stack with no layer, which wasn't the check's zero, they were 0.20 V off. The measured values were interpolated or scaled from other doses, and the other elements and quantities are unchecked at this one. No measured shift was compared for Ag.", "limits": "There is no silicon channel, gate metal or fixed charge, and the layer was put at the interface by hand. The potentials have no explicit long-range electrostatics. PET-MAD's energies favour large dipoles more than r²SCAN's do, so it probably exaggerates differences between layers. The slab's free faces can set its gap. The melt's height is fixed by an assumed volume for each oxide, which the added thickness mostly repeats.", "note": "This is one small glass. Its step scatters from glass to glass by 0.6 to 1.2 V, depending on the layer, so only the mean of many is a prediction. A state's shares are as the DFT code divides it among the atoms, and another division would give other shares.", "zero_of_the_shifts": "The blank only adds HfO₂ to HfO₂, which should shift nothing, yet its vacuum step lies 0.41 ± 0.05 V from that of the stack with no layer, for an unknown cause. So the zero of these shifts is unsure by about that much, and those from the blank were mostly more negative than the measured ones.", "threshold_shift_of_all_cells_V": {"mean": -1.134, "standard_error": 0.082, "cells": 111, "mean_from_the_stack_with_no_layer": -0.73}, "r2SCAN": {"vacuum_step_hafnia_less_silica_eV": -1.252, "slab_gap_eV": 1.819, "highest_filled_state_shares": {"O": 0.44, "Si": 0.0, "Hf": 0.03, "Ag": 0.53}, "lowest_empty_state_shares": {"O": 0.42, "Si": 0.02, "Hf": 0.07, "Ag": 0.49}, "threshold_shift_V": -0.631, "largest_force_left_eV_per_angstrom": 0.117, "dopants": {"Ag": {"effective_coordination_number": 2.47, "oxygen_bond_angstrom": 2.2, "share_of_its_oxygens_on_Si": 0.44, "share_of_its_oxygens_on_Hf": 0.64}}, "Si_O_Si_bridges": 43, "oxygens_on_one_Si": 10, "O_O_bonds": 0}, "structure_from_the_learned_potentials": {"cell_angstrom": [10.5, 10.5, 30.0], "elements": "O O O Si O O O Si Si Si O O O O Si O O O O O O O O O O Si Si O O O Si Si O Si O O Si O O O Si Si Si O Si O O Si O O O O O O O O Si O Si O O Si Si O Si O Si Si O Si O O O Hf O O Hf O O Hf O O O Hf O O Hf Hf Hf O O Hf Hf O O O Hf Hf O O O O O O O Hf O Hf Hf Hf O O O O O O O Hf O O Hf O O Hf O Hf O O O Hf Hf O Hf O O O O O O O O Hf Hf O Ag O O Ag Ag Ag Ag O Ag O Ag Ag Ag O O Ag Ag Ag", "tags": "100111011010110110000010100110101110001000001010011100100010110000110111221221111112122221112211212222122111121212221111221121111111212112222121111111111111111111", "positions_angstrom": [[0.169, 2.112, 11.037], [8.244, 7.063, 5.498], [1.873, 1.411, 7.317], [3.575, 6.625, 11.551], [3.42, 5.745, 12.9], [2.559, 6.093, 10.393], [1.326, 9.439, 7.586], [6.654, 5.815, 11.044], [0.197, 3.05, 9.716], [7.905, 9.722, 8.794], [1.407, 2.529, 15.719], [9.821, 8.393, 6.776], [7.483, 6.392, 12.299], [3.061, 2.444, 18.867], [4.308, 3.884, 6.707], [1.006, 6.204, 13.837], [4.191, 3.529, 10.996], [9.495, 9.501, 9.123], [7.973, 9.884, 5.583], [5.726, 4.216, 5.983], [7.394, 2.097, 5.85], [3.8, 10.243, 7.812], [0.313, 1.41, 13.541], [7.485, 3.846, 7.9], [7.465, 6.008, 9.629], [7.238, 3.66, 6.287], [0.405, 1.994, 7.067], [1.81, 3.463, 9.629], [6.638, 4.188, 11.048], [1.698, 5.361, 8.053], [6.932, 10.255, 14.637], [2.68, 9.256, 8.434], [5.626, 3.345, 13.248], [2.369, 9.691, 11.547], [9.776, 3.638, 14.539], [7.784, 0.582, 7.913], [1.443, 4.853, 6.523], [3.001, 4.612, 6.012], [6.294, 1.616, 11.331], [8.394, 4.509, 5.508], [8.338, 4.94, 8.758], [3.43, 1.327, 7.707], [1.965, 6.646, 8.992], [0.536, 7.417, 9.05], [7.226, 0.308, 11.598], [4.382, 4.26, 8.31], [9.556, 4.251, 9.719], [0.031, 8.687, 8.179], [7.431, 8.528, 7.755], [2.44, 9.725, 9.946], [3.013, 8.147, 11.912], [7.679, 1.126, 14.963], [0.649, 3.451, 6.43], [0.347, 5.81, 5.72], [7.156, 9.884, 10.236], [4.195, 2.248, 6.62], [9.213, 5.822, 6.035], [9.158, 5.789, 7.662], [5.631, 3.082, 11.669], [9.852, 1.128, 6.186], [6.712, 10.048, 12.971], [0.659, 2.84, 14.285], [8.248, 0.815, 6.359], [3.086, 7.684, 8.374], [8.273, 8.459, 6.34], [10.147, 2.132, 8.462], [2.25, 5.161, 13.876], [3.481, 3.428, 9.542], [3.798, 1.894, 9.179], [10.384, 0.878, 12.034], [3.256, 0.217, 12.369], [5.137, 6.52, 11.081], [9.003, 1.019, 22.226], [5.079, 9.856, 22.927], [7.358, 2.696, 18.928], [3.805, 2.713, 24.124], [5.278, 6.176, 22.614], [7.157, 6.308, 16.494], [9.348, 7.926, 21.814], [0.524, 5.997, 19.067], [4.191, 1.876, 16.772], [9.577, 5.855, 20.601], [0.558, 2.304, 20.723], [2.699, 7.738, 23.871], [4.717, 7.992, 17.103], [0.911, 4.389, 22.431], [5.172, 2.643, 22.584], [7.633, 0.976, 23.762], [0.241, 6.385, 22.414], [8.187, 9.648, 20.37], [7.058, 8.189, 18.389], [6.491, 0.232, 20.198], [2.459, 4.392, 23.734], [3.26, 9.693, 24.319], [8.696, 3.713, 21.879], [6.988, 6.96, 21.572], [10.34, 2.587, 22.691], [4.434, 9.968, 17.091], [5.878, 8.124, 23.416], [6.727, 5.964, 24.111], [3.665, 4.296, 22.088], [6.193, 4.362, 22.207], [4.827, 4.453, 17.769], [8.593, 9.497, 23.724], [1.004, 8.334, 22.961], [8.269, 7.917, 16.858], [7.127, 5.723, 19.325], [5.647, 6.39, 18.039], [8.293, 4.234, 19.939], [7.854, 7.598, 23.286], [3.138, 9.831, 18.896], [9.001, 2.646, 24.244], [1.071, 9.723, 20.493], [1.328, 2.722, 24.296], [1.429, 6.147, 24.175], [0.983, 0.73, 22.756], [1.772, 7.625, 18.449], [5.25, 2.549, 18.514], [5.296, 2.185, 20.44], [4.393, 6.836, 19.612], [10.09, 9.826, 22.162], [3.732, 7.766, 22.212], [2.886, 4.888, 15.365], [2.765, 3.455, 16.924], [6.016, 0.033, 24.502], [1.22, 9.465, 17.787], [5.208, 9.468, 20.834], [0.726, 0.824, 18.329], [9.733, 4.366, 18.606], [3.025, 8.116, 20.166], [1.858, 1.126, 19.983], [1.818, 4.816, 18.039], [7.765, 4.29, 23.609], [1.678, 3.716, 13.36], [6.296, 0.915, 22.197], [1.576, 6.659, 20.747], [5.763, 0.477, 18.324], [6.526, 2.728, 24.092], [9.157, 6.022, 23.622], [3.682, 0.917, 22.248], [3.884, 6.004, 24.133], [8.203, 7.546, 20.052], [2.558, 1.112, 23.895], [5.416, 10.162, 15.287], [0.483, 7.73, 15.1], [10.17, 9.02, 16.535], [2.52, 9.868, 16.357], [9.645, 0.726, 15.852], [7.013, 6.156, 14.369], [2.62, 0.152, 14.385], [3.1, 4.541, 20.031], [9.544, 7.286, 18.424], [4.65, 8.88, 13.426], [7.704, 8.966, 15.263], [7.7, 3.353, 13.965], [4.937, 2.39, 14.911], [9.527, 3.964, 16.592], [0.758, 10.003, 11.842], [8.795, 0.606, 11.924], [9.25, 1.67, 18.486], [9.505, 5.946, 12.958], [2.894, 6.82, 16.483]]}, "structure_after_r2SCAN": {"cell_angstrom": [10.5, 10.5, 30.0], "elements": "O O O Si O O O Si Si Si O O O O Si O O O O O O O O O O Si Si O O O Si Si O Si O O Si O O O Si Si Si O Si O O Si O O O O O O O O Si O Si O O Si Si O Si O Si Si O Si O O O Hf O O Hf O O Hf O O O Hf O O Hf Hf Hf O O Hf Hf O O O Hf Hf O O O O O O O Hf O Hf Hf Hf O O O O O O O Hf O O Hf O O Hf O Hf O O O Hf Hf O Hf O O O O O O O O Hf Hf O Ag O O Ag Ag Ag Ag O Ag O Ag Ag Ag O O Ag Ag Ag", "tags": "100111011010110110000010100110101110001000001010011100100010110000110111221221111112122221112211212222122111121212221111221121111111212112222121111111111111111111", "positions_angstrom": [[0.109, 2.119, 11.017], [8.244, 7.063, 5.498], [1.873, 1.411, 7.317], [3.563, 6.691, 11.523], [3.412, 5.798, 12.866], [2.523, 6.123, 10.408], [1.326, 9.439, 7.586], [6.616, 5.895, 10.99], [0.182, 3.059, 9.708], [7.905, 9.722, 8.794], [1.187, 2.691, 15.607], [9.821, 8.393, 6.776], [7.429, 6.553, 12.21], [2.784, 2.559, 18.736], [4.308, 3.884, 6.707], [0.964, 6.369, 13.607], [4.171, 3.577, 10.965], [9.495, 9.501, 9.123], [7.973, 9.884, 5.583], [5.726, 4.216, 5.983], [7.394, 2.097, 5.85], [3.8, 10.243, 7.812], [0.141, 1.518, 13.504], [7.485, 3.846, 7.9], [7.446, 6.024, 9.584], [7.238, 3.66, 6.287], [0.405, 1.994, 7.067], [1.796, 3.463, 9.624], [6.616, 4.277, 11.085], [1.698, 5.361, 8.053], [6.663, 10.368, 14.505], [2.68, 9.256, 8.434], [5.547, 3.332, 13.206], [2.358, 9.757, 11.544], [9.664, 3.877, 14.317], [7.784, 0.582, 7.913], [1.443, 4.853, 6.523], [3.001, 4.612, 6.012], [6.31, 1.705, 11.214], [8.394, 4.509, 5.508], [8.338, 4.94, 8.758], [3.43, 1.327, 7.707], [1.965, 6.646, 8.992], [0.536, 7.417, 9.05], [7.139, 0.343, 11.541], [4.382, 4.26, 8.31], [9.546, 4.261, 9.719], [0.031, 8.687, 8.179], [7.431, 8.528, 7.755], [2.403, 9.73, 9.94], [3.01, 8.207, 11.922], [7.367, 1.251, 14.884], [0.649, 3.451, 6.43], [0.347, 5.81, 5.72], [7.108, 9.891, 10.2], [4.195, 2.248, 6.62], [9.213, 5.822, 6.035], [9.158, 5.789, 7.662], [5.61, 3.13, 11.626], [9.852, 1.128, 6.186], [6.492, 10.141, 12.867], [0.502, 2.989, 14.155], [8.248, 0.815, 6.359], [3.086, 7.684, 8.374], [8.273, 8.459, 6.34], [10.147, 2.132, 8.462], [2.142, 5.264, 13.742], [3.466, 3.428, 9.525], [3.798, 1.894, 9.179], [10.298, 0.894, 12.011], [3.254, 0.293, 12.32], [5.099, 6.58, 11.0], [8.67, 1.174, 22.044], [4.747, 10.01, 22.745], [7.086, 2.862, 18.725], [3.473, 2.868, 23.942], [4.946, 6.331, 22.432], [6.862, 6.435, 16.345], [9.02, 8.076, 21.64], [0.228, 6.159, 18.89], [3.88, 1.959, 16.641], [9.261, 6.003, 20.42], [0.215, 2.455, 20.524], [2.366, 7.894, 23.688], [4.437, 8.137, 16.966], [0.578, 4.544, 22.249], [4.84, 2.798, 22.402], [7.3, 1.131, 23.58], [-0.091, 6.54, 22.232], [7.904, 9.798, 20.214], [6.769, 8.338, 18.222], [6.217, 0.368, 20.053], [2.126, 4.547, 23.551], [2.927, 9.848, 24.137], [8.369, 3.864, 21.695], [6.657, 7.113, 21.388], [10.008, 2.742, 22.509], [4.112, 10.128, 16.985], [5.546, 8.279, 23.234], [6.395, 6.118, 23.929], [3.332, 4.451, 21.906], [5.861, 4.516, 22.025], [4.526, 4.568, 17.584], [8.26, 9.652, 23.542], [0.672, 8.489, 22.779], [7.983, 8.038, 16.707], [6.825, 5.873, 19.142], [5.333, 6.512, 17.879], [7.998, 4.397, 19.753], [7.521, 7.753, 23.103], [2.84, 9.962, 18.742], [8.669, 2.801, 24.062], [0.738, 9.873, 20.293], [0.995, 2.877, 24.114], [1.097, 6.302, 23.993], [0.65, 0.885, 22.574], [1.498, 7.747, 18.26], [4.992, 2.663, 18.353], [5.028, 2.359, 20.272], [4.106, 6.954, 19.459], [9.758, 9.981, 21.98], [3.4, 7.921, 22.03], [2.664, 5.032, 15.268], [2.525, 3.624, 16.82], [5.684, 0.188, 24.32], [0.902, 9.584, 17.614], [4.924, 9.607, 20.663], [0.441, 0.967, 18.121], [9.406, 4.56, 18.387], [2.726, 8.238, 19.982], [1.523, 1.269, 19.806], [1.508, 4.949, 17.89], [7.432, 4.444, 23.427], [1.569, 3.816, 13.228], [5.963, 1.07, 22.015], [1.256, 6.818, 20.579], [5.486, 0.613, 18.183], [6.194, 2.883, 23.91], [8.825, 6.177, 23.439], [3.35, 1.072, 22.066], [3.551, 6.159, 23.951], [7.895, 7.69, 19.886], [2.226, 1.267, 23.713], [5.154, 10.242, 15.178], [0.228, 7.82, 14.877], [9.904, 9.103, 16.32], [2.221, 9.972, 16.204], [9.36, 0.846, 15.701], [6.901, 6.307, 14.241], [2.492, 0.556, 14.305], [2.691, 4.652, 19.884], [9.264, 7.47, 18.269], [4.244, 8.757, 13.779], [7.451, 9.086, 15.117], [7.585, 3.485, 13.941], [4.678, 2.456, 14.806], [9.255, 4.164, 16.363], [0.738, 10.056, 11.868], [8.721, 0.57, 11.908], [8.979, 1.829, 18.307], [9.445, 6.15, 12.825], [2.661, 7.07, 16.173]]}, "run_times": ["melt and quench of 2 cells with the learned potential PET-MAD, 64 runs (162 atoms): 2,714 to 6,648 s each on 4 vCPUs (AMD EPYC, Intel Xeon).", "r²SCAN relaxation, 126 runs (162 atoms): 126 to 1,139 s each on 16 vCPUs (AMD EPYC, Intel Xeon).", "HSE06 single point, 3 runs (162 atoms): 479 to 527 s each on 16 vCPUs (AMD EPYC)."]}